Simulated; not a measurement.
{"formula": "KTl2Cu2F7", "space_group": "I4/mmm", "property": "a calculation that gave no result", "of": {"calculation": "magnetocrystalline anisotropy", "settings": {"functional": "r2SCAN", "self-consistent": false}}, "method": {"name": "magnetocrystalline anisotropy, for the crystal as relaxed in r²SCAN+U (U = 3 eV on Cu)", "program": "dft"}, "notes": ["The remaining notes are on the crystal's structure and ground state.", "In our tests on five chlorides and bromides, the gap in r²SCAN with a U was up to 1.5 eV too narrow. We have tested no fluoride, whose gap may be several eV too narrow.", "r²SCAN+U can choose the wrong magnetic order, or give one to a crystal that really has none.", "Where Cu is beyond divalent, the gap and the moments can be false: r²SCAN with a U gave both to LaCuO₃, whose films are paramagnetic metals (Wang et al., arXiv:2504.07369, 2025)."], "structure": {"cell": {"a": 4.162, "c": 21.214}, "sites": [["K", "2a", 0, 0, 0], ["Tl", "4e", 0, 0, 0.1806], ["Cu", "4e", 0, 0, 0.4094], ["F", "2b", 0, 0, 0.5], ["F", "4e", 0, 0, 0.3209], ["F", "8g", 0, 0.5, 0.0892]], "relaxed_in": "r²SCAN+U (U = 3 eV on Cu)", "starting_structure": "a calculated one from the Alexandria database"}, "ground_state": {"method": "r²SCAN+U", "program": "dft", "energy_above_hull_meV_per_atom": 15, "magnetic_order": "antiferromagnetic"}, "notes_on_the_results": {"notes": ["The anisotropy is not settled, since the spins' response to spin–orbit coupling could not be solved in second variation. Self-consistent runs, which don't need that response, weren't made."]}, "run_times": {"this_calculation": ["r²SCAN single point with force-theorem magnetic anisotropy, stopped by an error (24 atoms, 32 k-points, spin-polarised): 65 s on 16 vCPUs (Intel Xeon).", "r²SCAN single point (24 atoms, 32 k-points, spin-polarised): 44 s on 4 vCPUs (AMD EPYC).", "r²SCAN single point (24 atoms, 60 k-points, spin-polarised): 25 s on 16 vCPUs (Intel Xeon).", "pymatgen, Ewald sums of magnetic dipoles: 2 s on 4 vCPUs (Intel Xeon).", "Together these used 27 vCPU-minutes."]}}